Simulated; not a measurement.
{"formula": "K5Na3Br8", "space_group": "R-3m", "property": "refractive index and optical absorption", "method": {"name": "r²SCAN+rVV10 by independent particles, moved to HSE06's gap, without excitons, local fields, phonons or spin–orbit coupling", "program": "dft", "known_error": "In our tests on 54 crystals with direct gaps over 1.2 eV, it missed the refractive index measured below the gap by 3% on average, while Abbe numbers were about a quarter too high, and absorption near the edge was often only half the measured."}, "notes": ["The onsets rest on HSE06's gap, which is too narrow in such halides, and leave out excitons, which lower a real edge and so take back part of that error. In our tests on five, that gap lay from 1.5 eV under the measured edge of absorption to 0.3 above it.", "The remaining notes are on the crystal's structure and ground state.", "The gap of a halide in r²SCAN+rVV10 is typically 25 to 35% too narrow, by our tests."], "caution": "Some of these results are doubtful; see the notes after them.", "structure": {"cell": {"a": 8.903, "c": 21.964}, "sites": [["K", "3a", 0, 0, 0], ["K", "3b", 0, 0, 0.5], ["K", "9d", 0.5, 0, 0.5], ["Na", "9e", 0.5, 0, 0], ["Br", "6c", 0, 0, 0.2583], ["Br", "18h", 0.1605, 0.8395, 0.5895]], "relaxed_in": "r²SCAN+rVV10", "starting_structure": "a calculated one from the Alexandria database"}, "values": {"refractive_index_at_long_wavelengths": 1.64, "electronic_permittivity": 2.69, "refractive_index_at_589_nm": 1.67, "birefringence_at_long_wavelengths": 0.001, "birefringence_at_589_nm": 0.001, "abbe_number": 37, "onset_of_direct_absorption_at_1_per_μm_eV": 5.52, "onset_above_band_gap_eV": 0.01, "onset_of_direct_absorption_at_10_per_μm_eV": 6.26, "direct_absorption_at_589_nm_per_μm": 0, "efficiency_of_an_ideal_solar_cell_0.5_μm_thick_by_direct_absorption_percent": 0.0}, "ground_state": {"method": "r²SCAN+rVV10", "program": "dft", "energy_above_hull_meV_per_atom": 18, "magnetic_order": "none"}, "notes_on_the_results": {"notes": ["Every transition is moved up by 0.59 eV, which makes the least direct gap 5.51 eV, as in HSE06. That is also its band gap.", "The transition across r²SCAN+rVV10's least direct gap, at Γ, is allowed: its Kane energy 2|p|²/m is 8.09 eV, as a mean over polarisations (7.9 across c and 8.4 along c). That is summed over the 3 transitions within about 0.03 eV of the lowest.", "Up to 13 eV, the mean ε₂, smoothed by 0.1 eV, has peaks of 4.9 at 8.0 eV and 4.5 at 10.8 eV.", "Spin–orbit coupling, which is left out, narrows the least direct gap by 0.18 eV, and may move the onsets by as much."]}, "run_times": {"this_property": ["HSE06 single point with band energies (16 atoms, 16 k-points, bands at 2 k-points): 29 s on 16 vCPUs (Intel Xeon).", "r²SCAN+rVV10 single point with independent-particle optics (16 atoms, 50 k-points, 152 bands, k·p interpolation between the k-points): 87 s on 4 vCPUs (Intel Xeon).", "r²SCAN+rVV10 single point with independent-particle optics (16 atoms, 50 k-points, 1 k-point for the optics, 48 empty bands): 42 s on 4 vCPUs (Intel Xeon).", "Together these used 16 vCPU-minutes."]}}